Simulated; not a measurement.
{"title": "Hydrogen transfer between ligands, on hydroxylated monoclinic HfO₂(-111), with 2.3 terminal OH and 2.3 bridging OH per nm²: first Hf(NMe₂)₄ binds at O–H and loses NMe₂ as HNMe₂; and in this step one grafted NMe₂ takes a hydrogen from another and leaves as HNMe₂", "sort": "hydrogen transfer between ligands", "process": "Steps of this sort occur in a precursor's thermal decomposition, as in chemical vapour deposition. These molecules and this surface are one of many combinations that were calculated for comparison, and need not be a working process.", "equation": "O–Hf(NMe₂)₃* → O–Hf(NMe₂)(NMeCH₂)* + HNMe₂", "notation": "A star marks what is bound to the surface. The atoms before a grafted atom count the surface's hydrogens that its ligands have taken, and it may be bonded to more. NMe₂ is dimethylamido.", "surface": "hydroxylated monoclinic HfO₂(-111), with 2.3 terminal OH and 2.3 bridging OH per nm², carrying the product of O–H* + Hf(NMe₂)₄ → O–Hf(NMe₂)₃* + HNMe₂. Its Hf atom is bonded to two O of the face's own", "molecules": ["Hf(NMe₂)₄, tetrakis(dimethylamido)hafnium (TDMAH)", "HNMe₂, dimethylamine"], "series": [{"series": "on several surfaces: first Hf(NMe₂)₄ binds at X–H and loses NMe₂ as HNMe₂; and in this step one grafted NMe₂ takes a hydrogen from another and leaves as HNMe₂", "what_changes": "the surface", "here": "hydroxylated monoclinic HfO₂(-111), with 2.3 terminal OH and 2.3 bridging OH per nm²"}, {"series": "on hydroxylated monoclinic HfO₂(-111), with 2.3 terminal OH and 2.3 bridging OH per nm²: first HfL₄ binds at O–H and loses L as HL; and in this step one grafted L takes a hydrogen from another and leaves as HL", "what_changes": "the ligand L", "here": "NMe₂"}], "method": {"slab": "The slab was cut from the bulk crystal, with 3 trilayers, of which the lowest is held. Water was split on it, at places that were sought with the learned potential PET-MAD and ranked in r²SCAN+rVV10. Its back has the same ending, which is held too. The cell has r²SCAN+rVV10's own lattice constants. A terminal OH can lean over to bridge two Hf at almost no change of energy, so an adsorbate can move it. On the like face of ZrO₂ every OH is bridging. For this record DFT relaxed all but the 45 held atoms of the slab's 153 (Hf₃₇C₆H₂₉N₃O₇₈), in a periodic cell of 11.87 by 12.09 Å at 114° (1.31 nm²) that is 27.5 Å high.", "dft": "Plane-wave PAW DFT in our DFT code, with a cutoff of 540 eV (around which the plane waves fade out), the Γ point alone, Gaussian smearing of 0.01 eV and a dipole correction. Each gas is one molecule in a box, at the same cutoff. Structures were converged on r²SCAN+rVV10's own forces, to 0.03 eV/Å unless a doubt says otherwise, by our optimiser, in which a learned potential only chooses the next point. Each energy is then a single point with a search for lower electronic states, magnetic ones included. The values in HSE06-D3(BJ), rev-vdW-DF2, RPBE and ωB97M-V are such single points on r²SCAN+rVV10's structures, and not those methods' own minima or saddles. RPBE has no dispersion term, so can put a state that dispersion binds, as it does a large adsorbed molecule, far too high.", "search": "Paths were searched with the potential PET-MAD (PET-MAD-S 1.6, learned from r²SCAN without spin), with D3(BJ) added. From 6 choices of reacting atoms it relaxed 196 poses with the bonds half made, tried to climb from 25 of them to saddles, and drove the bonds from 20 other starts, and found 45 paths, repeats included. The choices were of these sorts: from a CH₃ bonded to one N; from a CH₃ bonded to one Hf and one N. A second learned potential made 149 further searches for saddles. 6 of the lowest paths were then tried in DFT. The record gives one that runs downhill from the gas if there is one, and otherwise the lowest, preferring those without side reactions. Each saddle has a negative curvature in DFT, and was followed down on both sides. A lower path, or another reaction altogether, may exist.", "zero_point_terms": "They are harmonic, from the vibrations of 13 atoms at and around the reacting bonds, with all the others held. Each is for r²SCAN+rVV10's own states, and needn't suit a method whose value is between others. None is given for a value whose free molecule isn't wholly among those atoms."}, "known_errors": ["This sort of step hasn't been checked against measurements. Where 17 of our saddles' energies from the gas were set against experiments, mostly for small molecules on silicon and metals, r²SCAN+rVV10 was off by 0.38 eV on average (70% of their mean size), and too low in 16. On the same structures the error was 0.30 eV (55%) in rev-vdW-DF2, 0.28 eV (51%) in RPBE.", "In 97 random steps of this kind, searched with one potential, a second search with twice the tries found a path more than 0.1 eV lower, or one with no barrier, in 16, where barriers averaged 0.9 eV. Three slower ones hadn't ended, and neither search can find a mechanism that wasn't among its routes.", "On our structures, mostly of non-metals, VASP's single points repeated 133 of r²SCAN+rVV10's barriers to 0.008 eV on average (1% of their mean size), and 159 reaction energies to 0.012 eV (1%). A finer k-mesh moved such values by under 0.01 eV on average (under 1%), and by 0.17 eV at most.", "Energies are electronic ones, extrapolated to no smearing, with no zero-point, thermal or entropy terms and no spin–orbit coupling. They hold for this slab and coverage, and the slab's size wasn't varied for this case."], "reacting_bonds": {"site_and_mechanism": "from a CH₃ bonded to one N", "bonds_to_form": ["H153–N128", "Hf126–C147"], "bonds_to_break": ["C147–H153"], "bonds_free_to_break_or_stay": ["Hf126–N128"]}, "outcome": "One saddle was found on the path. The path's largest rise is from the surface before the step to the products apart.", "values": [{"quantity": "barrier", "definition": "The energy of the saddle less that of the surface before the step.", "eV": {"r²SCAN+rVV10": 1.61, "HSE06-D3(BJ)": 1.63, "rev-vdW-DF2": 1.55, "RPBE": 1.56, "ωB97M-V": 1.8}, "agreement": "The slab's 4 methods with dispersion span 0.25 eV, or 16% of r²SCAN+rVV10's value.", "zero_point_term_to_add_eV": {"r²SCAN+rVV10": -0.13}}, {"quantity": "reverse barrier", "definition": "The energy of the saddle less that of the path's end.", "eV": {"r²SCAN+rVV10": 0.53, "HSE06-D3(BJ)": 0.58, "rev-vdW-DF2": 0.51, "RPBE": 0.54, "ωB97M-V": 0.73}, "agreement": "The slab's 4 methods with dispersion span 0.22 eV, or 42% of r²SCAN+rVV10's value.", "zero_point_term_to_add_eV": {"r²SCAN+rVV10": -0.15}}, {"quantity": "largest rise", "definition": "Each method's own largest rise from one state to a later one, between the reactants and the products, among the states that it calculated. In r²SCAN+rVV10 it's from the surface before the step to the products apart.", "eV": {"r²SCAN+rVV10": 2.35, "HSE06-D3(BJ)": 2.31, "rev-vdW-DF2": 2.23, "RPBE": 1.56, "ωB97M-V": 2.4}, "agreement": "The slab's 4 methods with dispersion span 0.17 eV, or 7% of r²SCAN+rVV10's value."}, {"quantity": "reaction energy", "definition": "The energy of the products apart less that of the surface before the step. It's negative where the step releases energy. The surface after was relaxed from this path's end, and may not be in its lowest form.", "eV": {"r²SCAN+rVV10": 2.35, "HSE06-D3(BJ)": 2.31, "rev-vdW-DF2": 2.23, "RPBE": 1.53, "ωB97M-V": 2.4}, "agreement": "The slab's 4 methods with dispersion agree on the sign, and span 0.17 eV, or 7% of r²SCAN+rVV10's value. RPBE, without dispersion, has the same sign as r²SCAN+rVV10."}, {"quantity": "reaction energy before anything leaves", "definition": "The energy of the path's end less that of the surface before the step.", "eV": {"r²SCAN+rVV10": 1.07, "HSE06-D3(BJ)": 1.05, "rev-vdW-DF2": 1.05, "RPBE": 1.02, "ωB97M-V": 1.07}, "agreement": "The slab's 4 methods with dispersion agree on the sign, and span 0.02 eV, or 2% of r²SCAN+rVV10's value. RPBE, without dispersion, has the same sign as r²SCAN+rVV10.", "zero_point_term_to_add_eV": {"r²SCAN+rVV10": 0.02}}, {"quantity": "desorption energy of what leaves", "definition": "The energy of the products apart less that of the path's end. It includes the surface's relaxation afterwards, and no barrier to it was searched for.", "eV": {"r²SCAN+rVV10": 1.28, "HSE06-D3(BJ)": 1.26, "rev-vdW-DF2": 1.18, "RPBE": 0.51, "ωB97M-V": 1.33}, "agreement": "The slab's 4 methods with dispersion agree on the sign, and span 0.15 eV, or 12% of r²SCAN+rVV10's value. RPBE, without dispersion, has the same sign as r²SCAN+rVV10."}], "rate_constants": {"about": "log₁₀ of rates in s⁻¹ over one saddle at one site, by harmonic transition-state theory. Each takes its method's energies, and r²SCAN+rVV10's quantum vibrations of the atoms that the zero-point terms cover, with those under 50 cm⁻¹ raised to that. The spread is that of the methods with dispersion. It isn't the whole error, since tunnelling, other paths, anharmonic motion and the other atoms' entropy are left out. None is given where a barrier is too low for the theory, or from a molecule that the method binds by under 3kT. They haven't been checked against measurements, and aren't rates of growth or etching.", "tables": [{"of": "From the surface before the step over the saddle. The products lie above this saddle, so the whole step can be far slower.", "rates": [{"celsius": 100, "log10_per_second": {"r²SCAN+rVV10": -7.4, "HSE06-D3(BJ)": -7.8, "rev-vdW-DF2": -6.7, "RPBE": -6.8, "ωB97M-V": -10.0}, "spread_in_decades": 3.3}, {"celsius": 200, "log10_per_second": {"r²SCAN+rVV10": -3.2, "HSE06-D3(BJ)": -3.4, "rev-vdW-DF2": -2.6, "RPBE": -2.7, "ωB97M-V": -5.2}, "spread_in_decades": 2.6}, {"celsius": 300, "log10_per_second": {"r²SCAN+rVV10": -0.4, "HSE06-D3(BJ)": -0.6, "rev-vdW-DF2": 0.0, "RPBE": 0.0, "ωB97M-V": -2.1}, "spread_in_decades": 2.1}, {"celsius": 400, "log10_per_second": {"r²SCAN+rVV10": 1.6, "HSE06-D3(BJ)": 1.4, "rev-vdW-DF2": 1.9, "RPBE": 1.9, "ωB97M-V": 0.1}, "spread_in_decades": 1.8}]}, {"of": "Backwards from the path's end over the saddle. The molecule can desorb instead, so this doesn't rank gases by how readily they react.", "rates": [{"celsius": 100, "log10_per_second": {"r²SCAN+rVV10": 7.6, "HSE06-D3(BJ)": 6.9, "rev-vdW-DF2": 7.9, "RPBE": 7.5, "ωB97M-V": 4.9}, "spread_in_decades": 3.0}, {"celsius": 200, "log10_per_second": {"r²SCAN+rVV10": 8.7, "HSE06-D3(BJ)": 8.2, "rev-vdW-DF2": 9.1, "RPBE": 8.7, "ωB97M-V": 6.7}, "spread_in_decades": 2.4}, {"celsius": 300, "log10_per_second": {"r²SCAN+rVV10": 9.5, "HSE06-D3(BJ)": 9.1, "rev-vdW-DF2": 9.8, "RPBE": 9.5, "ωB97M-V": 7.8}, "spread_in_decades": 2.0}, {"celsius": 400, "log10_per_second": {"r²SCAN+rVV10": 10.1, "HSE06-D3(BJ)": 9.7, "rev-vdW-DF2": 10.3, "RPBE": 10.0, "ωB97M-V": 8.6}, "spread_in_decades": 1.7}]}]}, "notes": ["A separate search over sites and conformers found no product of this equation alone that lies more than 0.05 eV below this path's."], "states": {"about": "All of these are r²SCAN+rVV10's, unless a key names another method. An atom's number is its place in the cell, and a bonded neighbour is any atom within about 1.3 times the sum of the covalent radii, which at a saddle can be a mere contact. Energies count from the surface before the step, with any arriving gas far away. An imaginary wavenumber is from DFT's curvature along a direction that the optimiser's model gave, so its size is a lower limit. Stiff vibrations are the harmonic ones above 1300 cm⁻¹, of the atoms around the reacting bonds alone. A slab's gap and edges are those of the whole thin slab at its k-points, surface states and underside included, so they aren't the material's own. Where a molecule has no bound empty level, its LUMO is a state of its box. The dipole is the whole cell's, and is positive where its positive end is on top.", "in_order": [{"state": "the surface before the step", "is": "a minimum", "energy_eV": 0.0, "lengths_Å": {"H153–N128": 2.9, "Hf126–C147": 3.16, "C147–H153": 1.1, "Hf126–N128": 2.06}, "stiff_vibrations_per_cm": [1438, 1479, 1504, 2962, 3013, 3113], "bonded_neighbours_Å": {"Hf126": "O120 1.91, O109 2.19, N128 2.06, N146 2.17, N137 2.19, C145 2.67", "N128": "C129 1.45, C127 1.45, Hf126 2.06", "C147": "H151 1.09, H153 1.10, H152 1.10, N146 1.47", "H153": "C147 1.10"}, "bader_charges_e": {"Hf126": 2.49, "N128": -1.26, "C147": 0.36, "H153": -0.01}, "gap_eV": {"r²SCAN+rVV10": 3.42, "HSE06-D3(BJ)": 4.4}, "band_edges_from_the_vacuum_eV": {"r²SCAN+rVV10": {"highest_filled": -5.02, "lowest_empty": -1.61}, "HSE06-D3(BJ)": {"highest_filled": -5.63, "lowest_empty": -1.22}}, "dipole_e_Å": 0.43}, {"state": "the path's start", "is": "a minimum", "energy_eV": 0.0, "lengths_Å": {"H153–N128": 2.94, "Hf126–C147": 3.17, "C147–H153": 1.1, "Hf126–N128": 2.06}}, {"state": "the saddle", "is": "a saddle", "energy_eV": 1.61, "lengths_Å": {"H153–N128": 1.34, "Hf126–C147": 2.35, "C147–H153": 1.52, "Hf126–N128": 2.25}, "angles_deg": {"C147–H153–N128": 159, "Hf126–N128–H153": 62, "H153–C147–Hf126": 58, "N128–Hf126–C147": 76}, "imaginary_wavenumber_per_cm": 1351, "stiff_vibrations_per_cm": [1449, 1495, 1796, 3019, 3107], "bonded_neighbours_Å": {"Hf126": "O120 1.91, O109 2.14, H153 2.02, N146 2.14, N137 2.20, N128 2.25, C147 2.35, C145 2.69", "N128": "H153 1.34, C129 1.45, C127 1.45, Hf126 2.25", "C147": "H151 1.09, H152 1.09, N146 1.48, Hf126 2.35", "H153": "N128 1.34, Hf126 2.02"}, "bader_charges_e": {"Hf126": 2.46, "N128": -1.22, "C147": -0.06, "H153": 0.29}, "gap_eV": {"r²SCAN+rVV10": 2.85, "HSE06-D3(BJ)": 3.76}, "dipole_e_Å": 0.55}, {"state": "the path's end", "is": "a minimum", "energy_eV": 1.07, "lengths_Å": {"H153–N128": 1.02, "Hf126–C147": 2.25, "C147–H153": 2.44, "Hf126–N128": 2.42}, "stiff_vibrations_per_cm": [1452, 1467, 3009, 3086, 3386], "bonded_neighbours_Å": {"Hf126": "O120 1.92, O109 2.13, N146 2.16, N137 2.22, N128 2.42, C147 2.25, C145 2.69", "N128": "H153 1.02, C129 1.47, C127 1.47, Hf126 2.42", "C147": "H151 1.09, H152 1.09, N146 1.47, Hf126 2.25", "H153": "N128 1.02"}, "bader_charges_e": {"Hf126": 2.39, "N128": -1.12, "C147": -0.13, "H153": 0.39}, "gap_eV": {"r²SCAN+rVV10": 2.9, "HSE06-D3(BJ)": 3.71}, "dipole_e_Å": 0.89}, {"state": "the surface after the step", "is": "a minimum", "lengths_Å": {"Hf126–C147": 2.22}, "stiff_vibrations_per_cm": [1451, 3037, 3105], "bonded_neighbours_Å": {"Hf126": "O120 1.92, O109 2.05, N146 2.15, N137 2.16, C147 2.22, C145 2.69", "C147": "H152 1.09, H151 1.09, N146 1.48, Hf126 2.22"}, "bader_charges_e": {"Hf126": 2.36, "C147": -0.16}, "gap_eV": {"r²SCAN+rVV10": 2.85, "HSE06-D3(BJ)": 3.71}, "band_edges_from_the_vacuum_eV": {"r²SCAN+rVV10": {"highest_filled": -4.56, "lowest_empty": -1.71}, "HSE06-D3(BJ)": {"highest_filled": -5.05, "lowest_empty": -1.35}}, "dipole_e_Å": 0.38}, {"state": "the leaving gas", "is": "a molecule of C₂H₇N", "lengths_Å": {"H153–N128": 1.01}, "stiff_vibrations_per_cm": [1477, 3517], "bonded_neighbours_Å": {"N128": "H153 1.01, C129 1.45, C127 1.45", "H153": "N128 1.01"}, "bader_charges_e": {"N128": -1.03, "H153": 0.34}, "homo_lumo_gap_eV": {"r²SCAN+rVV10": 5.15, "HSE06-D3(BJ)": 5.6}}]}, "structures": {"about": "Positions in Å of the reacting groups and the atoms that hold them, with the vacuum along +z. The slab is periodic in its plane, so two bonded atoms may be printed a cell apart. The minima and saddles are r²SCAN+rVV10's.", "the path's start": "O109 10.35 8.92 15.47; O120 8.07 8.78 16.75; Hf126 9.80 8.78 17.59; C127 7.99 8.38 20.03; N128 9.36 8.65 19.59; C129 10.21 8.82 20.75; H130 7.60 9.20 20.65; H131 7.33 8.26 19.17; H132 7.94 7.46 20.63; H133 9.87 9.65 21.38; H134 11.24 9.03 20.46; H135 10.22 7.92 21.38; N137 10.60 10.82 17.50; C145 12.12 7.52 17.87; N146 10.89 6.93 17.31; C147 10.54 5.75 18.12; H151 9.53 5.41 17.87; H152 11.25 4.94 17.94; H153 10.57 5.99 19.19", "the saddle": "O109 10.33 8.95 15.46; O120 8.08 8.77 16.74; Hf126 9.82 8.75 17.52; C127 7.69 9.23 19.92; N128 9.06 8.82 19.64; C129 9.86 8.80 20.85; H130 7.64 10.25 20.33; H131 7.10 9.21 19.00; H132 7.22 8.56 20.65; H133 10.04 9.81 21.24; H134 10.83 8.34 20.66; H135 9.36 8.23 21.65; N137 10.63 10.80 17.53; C145 12.13 7.42 17.94; N146 10.94 6.94 17.25; C147 9.96 6.53 18.27; H151 9.18 5.90 17.83; H152 10.44 6.00 19.10; H153 9.28 7.61 19.10", "the path's end": "O109 10.32 8.96 15.46; O120 8.05 8.78 16.72; Hf126 9.79 8.75 17.52; C127 7.27 9.71 19.62; N128 8.58 9.05 19.59; C129 9.35 9.30 20.82; H130 7.40 10.79 19.68; H131 6.75 9.48 18.69; H132 6.68 9.39 20.48; H133 9.62 10.35 20.88; H134 10.27 8.71 20.79; H135 8.78 9.04 21.72; N137 10.64 10.79 17.60; C145 12.14 7.47 17.91; N146 10.96 6.95 17.23; C147 9.97 6.63 18.27; H151 9.22 5.94 17.89; H152 10.44 6.22 19.17; H153 8.44 8.04 19.53"}, "run_times": ["search for the lowest product with the learned potential PET-MAD and D3(BJ), 2 runs (153 to 163 atoms): 597 to 668 s each on 16 vCPUs (AMD EPYC, Intel Xeon).", "first guesses at the step's saddles with the learned potential PET-MAD and D3(BJ), 2 runs (153 to 163 atoms): 468 to 504 s each on 16 vCPUs (Intel Xeon).", "relaxations with a learned potential, and not DFT, 2 runs (143 to 153 atoms): 15 to 112 s each on one shared H100.", "checks of the proposed structures with the learned potential PET-MAD and D3(BJ), 3 runs (153 to 163 atoms): 74 to 202 s each on 8 vCPUs (AMD EPYC).", "r²SCAN+rVV10 relaxation in our DFT code, with the learned potential PET-MAD choosing the steps, 11 runs (126 to 153 atoms): 44 to 297 s each on 16 vCPUs (AMD EPYC, Intel Xeon).", "r²SCAN+rVV10 single point in our DFT code, with a search for lower electronic states, 16 runs (126 to 153 atoms): 99 to 460 s each on 16 vCPUs (AMD EPYC, Intel Xeon).", "r²SCAN+rVV10 relaxation of a molecule in our DFT code, with the learned potential PET-MAD choosing the steps (37 atoms): 97 s on 16 vCPUs (AMD EPYC).", "r²SCAN+rVV10 single point of a molecule in our DFT code, with a search for lower electronic states (37 atoms): 53 s on 16 vCPUs (AMD EPYC).", "search for the step's paths with the learned potential PET-MAD and D3(BJ) (153 atoms): 3,063 s on 16 vCPUs (AMD EPYC).", "searches for saddles and their ends with a learned potential, and not DFT, 3 runs (153 atoms): 17 to 60 s each on one shared H100.", "turning groups about their bonds, with no energies: 4 s on 4 vCPUs (AMD EPYC).", "r²SCAN+rVV10 search for saddles and their ends in our DFT code, with the learned potential PET-MAD choosing the steps (153 atoms): 3,777 s on 16 vCPUs (AMD EPYC).", "r²SCAN+rVV10 relaxation of a molecule in our DFT code, with the learned potential PET-MAD choosing the steps, 2 runs (10 atoms): 28 to 32 s each on 8 vCPUs (AMD EPYC, Intel Xeon).", "r²SCAN+rVV10 single point of a molecule in our DFT code, with a search for lower electronic states, 2 runs (10 atoms): 26 to 49 s each on 8 vCPUs (AMD EPYC, Intel Xeon).", "rev-vdW-DF2 single point of a molecule in our DFT code, with a search for lower electronic states (10 atoms): 26 s on 8 vCPUs (AMD EPYC).", "RPBE single point of a molecule in our DFT code, with a search for lower electronic states (10 atoms): 16 s on 8 vCPUs (AMD EPYC).", "HSE06-D3(BJ) single point of a molecule in our DFT code, with a search for lower electronic states (10 atoms): 31 s on 8 vCPUs (AMD EPYC).", "ωB97M-V single point of a molecule in our DFT code, with a search for lower electronic states (10 atoms): 71 s on 8 vCPUs (AMD EPYC).", "rev-vdW-DF2 single point in our DFT code, with a search for lower electronic states (153 atoms): 88 s on 16 vCPUs (AMD EPYC).", "RPBE single point in our DFT code, with a search for lower electronic states (153 atoms): 66 s on 16 vCPUs (AMD EPYC).", "HSE06-D3(BJ) single point in our DFT code, with a search for lower electronic states (153 atoms): 27 s on one H200.", "ωB97M-V single point in our DFT code, with a search for lower electronic states (153 atoms): 49 s on one H200.", "rev-vdW-DF2 single points on 3 structures in our DFT code, with a search for lower electronic states (153 atoms): 361 s on 16 vCPUs (Intel Xeon).", "RPBE single points on 3 structures in our DFT code, with a search for lower electronic states (153 atoms): 246 s on 16 vCPUs (AMD EPYC).", "HSE06-D3(BJ) single points on 3 structures in our DFT code, with a search for lower electronic states (153 atoms): 75 s on one H200.", "ωB97M-V single points on 3 structures in our DFT code, with a search for lower electronic states (153 atoms): 158 s on one H200.", "r²SCAN+rVV10 force constants by finite differences in our DFT code, 4 runs (143 to 153 atoms): 772 to 3,023 s each on 16 vCPUs (AMD EPYC, Intel Xeon).", "r²SCAN+rVV10 force constants by finite differences in our DFT code (10 atoms): 117 s on 8 vCPUs (AMD EPYC)."]}